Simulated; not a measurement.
{"formula": "HgCd3As2Br2", "space_group": "Pmma", "property": "orbital make-up of the electronic states", "method": {"name": "r²SCAN+rVV10, with Löwdin's projections of the states", "program": "our DFT code", "known_error": "In our tests on 61 crystals, our DFT code and VASP agreed within 0.05 eV on a centre and 1 point on a share nine times in ten, but another choice of orbitals often changes a share by 10 to 60% of itself, and typically moves a centre by 0.1 eV, or by 0.3 for an early metal's d and 0.7 for a metal's p."}, "notes": ["Our DFT code projects the states on free atoms' orbitals, made orthogonal by Löwdin's method, and our own script averages over energy, so counts and shares are approximate.", "A shell's centre is the mean energy of the middle 80% of its filled states, over all its element's atoms, and its marks are the means around their 10% and 90% points. Its count includes its share of the bonds, so a formally empty shell has one too.", "In our tests against measurement (in arXiv:1505.05245 and arXiv:2007.11150), r²SCAN put the d states of Zn and Cd 1.6 to 3.2 eV too high.", "Energies are from the valence-band top, and states are counted down to −17 eV. A shell may have gaps between its marks, so its centre is a mean and needn't be a level. Weight in a distant band can pull a mark far out, and the centre too.", "The shares of the highest filled and the lowest empty state are means over any states that are degenerate with them. Those within 0.3 eV can differ, since a flatter band nearby can outweigh that state.", "These states are calculated without spin–orbit coupling, which would split Br 4p and Hg 5d.", "The remaining notes are on the crystal's structure and ground state.", "The gap in r²SCAN+rVV10 is typically 20 to 30% too narrow, by our tests."], "caution": "Some of these results are doubtful; see the notes after them.", "structure": {"cell": {"a": 11.164, "b": 4.682, "c": 9.103}, "sites": [["Hg", "2a", 0, 0, 0], ["Cd", "2e", 0.25, 0, 0.2885], ["Cd", "4j", 0.075, 0.5, 0.7172], ["As", "4i", 0.0228, 0, 0.2747], ["Br", "2f", 0.25, 0.5, 0.5018], ["Br", "2f", 0.25, 0.5, 0.9385]], "relaxed_in": "r²SCAN+rVV10", "starting_structure": "a calculated one, made by putting other elements into a structure from the Materials Project or the Crystallography Open Database and relaxing it with the learned potential PET-OMat"}, "values": {"filled_shells": {"Hg 5d": {"electrons_per_atom": 9.9, "centre_eV": -6.16, "lower_mark_eV": -6.6, "upper_mark_eV": -5.8}, "Cd 4d": {"electrons_per_atom": 10.0, "centre_eV": -8.02, "lower_mark_eV": -8.3, "upper_mark_eV": -7.7}, "As 4s": {"electrons_per_atom": 1.8, "centre_eV": -10.0, "lower_mark_eV": -11.1, "upper_mark_eV": -5.3}, "As 4p": {"electrons_per_atom": 4.4, "centre_eV": -1.53, "lower_mark_eV": -4.9, "upper_mark_eV": -0.4}, "Br 4p": {"electrons_per_atom": 5.7, "centre_eV": -2.69, "lower_mark_eV": -4.2, "upper_mark_eV": -1.2}}, "shares_within_0.3_eV_of_the_valence_band_top_percent": {"As 4p": 86, "Br 4p": 5, "Cd 4d": 3, "Hg 5d": 1, "As 4s": 1, "the rest": 5}, "shares_within_0.3_eV_of_the_conduction_band_bottom_percent": {"As 4s": 19, "Br 4p": 6, "As 4p": 5, "Hg 5d": 1, "Cd 4d": 1, "the rest": 68}, "shares_of_the_highest_filled_state_percent": {"As 4p": 89, "Cd 4d": 4, "Hg 5d": 2, "the rest": 5}, "shares_of_the_lowest_empty_state_percent": {"As 4s": 21, "Br 4p": 4, "Hg 5d": 2, "As 4p": 2, "Cd 4d": 1, "the rest": 70}}, "ground_state": {"method": "r²SCAN+rVV10", "program": "our DFT code", "energy_above_hull_meV_per_atom": 26, "magnetic_order": "none"}, "notes_on_the_results": {"notes": ["The rest of the states lies in shells that aren't named, such as most elements' outer s, or in no orbital, as between the atoms. At the conduction-band bottom it is so large that the named shells are a poor description. Most metals' empty p shells aren't projected on, so their neighbours' counts and shares take in part of that weight."]}, "run_times": {"this_property": ["Our DFT code, r²SCAN+rVV10 single point with density of states (16 atoms, 54 k-points, 360-point k-mesh for the density of states): 67 s on 16 vCPUs (Intel Xeon)."]}}